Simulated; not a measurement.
{"formula": "La3Ag2Zn7", "space_group": "R-3m", "property": "Bader charges", "method": {"name": "r²SCAN, with Bader's analysis of the density", "program": "our DFT code", "known_error": "In our tests on over 100 crystals, our DFT code's and VASP's mean charges of an element differed by 0.01 e in the median, and by about 0.3 e at most, in perchlorates, where our DFT code's match a calculation with all the electrons."}, "notes": ["Sites are numbered by element in the order of the structure's list, and are given only where an element's atoms differ by 0.05 e or more.", "A Bader charge is not an oxidation state: in a salt it's usually smaller, and in an alloy it also counts how the atoms share the space.", "Our own script averages the atoms' charges, and gives any maximum of the density on a bond between two like atoms of a non-metal or metalloid to those atoms.", "Electrons between the atoms, as in an electride, count as an atom's unless the density has a maximum there."], "structure": {"cell": {"a": 5.565, "c": 26.926}, "sites": [["La", "3a", 0, 0, 0], ["La", "6c", 0, 0, 0.1459], ["Ag", "6c", 0, 0, 0.3344], ["Zn", "3b", 0, 0, 0.5], ["Zn", "18h", 0.1663, 0.8337, 0.2513]], "relaxed_in": "r²SCAN", "starting_structure": "a calculated one from the Alexandria database"}, "values": {"mean_charges_e": {"La": 1.24, "Ag": -0.55, "Zn": -0.37}, "charges_of_unlike_sites_e": {"La1": 1.46, "La2": 1.13, "Zn1": -0.56, "Zn2": -0.34}, "mean_basin_volumes_Å3": {"La": 23.4, "Ag": 20.4, "Zn": 18.5}}, "ground_state": {"method": "r²SCAN", "program": "our DFT code", "energy_above_hull_meV_per_atom": 54, "magnetic_order": "none"}, "run_times": {"this_property": ["Our DFT code, r²SCAN single point with Bader charges (12 atoms, 392 k-points): 39 s on 4 vCPUs (AMD EPYC)."]}}